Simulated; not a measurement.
{"formula": "Ca2La2MgTi3O12", "space_group": "P2_1/c", "property": "effective masses", "method": {"name": "r²SCAN without spin–orbit coupling or phonons, as the bare bands' conductivity masses, averaged over each edge's carriers at 300 K", "program": "The DFT code and BoltzTraP2 26.3.1", "known_error": "In our tests against HSE06 with spin–orbit coupling, r²SCAN's mean masses were 8% off for the electrons of 12 semiconductors and 13% off for the holes of nine, which were mostly too light."}, "notes": ["A carrier's mass is the harmonic mean over directions.", "The distance to the next band is the least at one k-point, among the states within 0.1 eV of the edge.", "Values are capped at 50 mₑ. A heavier mass is only rough, and the interpolation's noise can make it far too light.", "The remaining notes are on the crystal's structure and ground state.", "The gap in r²SCAN is typically 20 to 30% too narrow, by our tests."], "structure": {"cell": {"a": 15.545, "b": 5.456, "c": 5.51, "beta": 90.12}, "sites": [["Ca", "4e", 0.379, 0.007, 0.5423], ["La", "4e", 0.1189, 0.5097, 0.9731], ["Mg", "2a", 0, 0, 0], ["Ti", "2b", 0.5, 0, 0], ["Ti", "4e", 0.2565, 0.0019, 1.0089], ["O", "4e", 0.0172, 0.7063, 0.2061], ["O", "4e", 0.1357, 0.0672, 0.0083], ["O", "4e", 0.2364, 0.718, 0.2147], ["O", "4e", 0.2768, 0.215, 0.2823], ["O", "4e", 0.3786, 0.5797, 0.4787], ["O", "4e", 0.4799, 0.2124, 0.2876]], "relaxed_in": "r²SCAN", "starting_structure": "a calculated one from the Alexandria database"}, "values": {"electron_mass_mₑ": 1.0, "electron_masses_by_direction_mₑ": {"along c": 0.59, "along b": 0.78, "along a": "over 50"}, "electron_density_of_states_mass_mₑ": 2.3, "effective_density_of_conduction_states_at_300_K_per_cm3": 8.9e+19, "conduction_bottom_at": "Γ", "distance_to_the_next_conduction_band_eV": 0.02, "hole_mass_mₑ": 2.8, "hole_masses_by_direction_mₑ": {"along b": 1.2, "along c": 4.1, "along a": "over 50"}, "hole_density_of_states_mass_mₑ": 6.5, "effective_density_of_valence_states_at_300_K_per_cm3": 4.1e+20, "valence_top_at": "Γ", "distance_to_the_next_valence_band_eV": 0.0}, "ground_state": {"method": "r²SCAN", "program": "dft", "energy_above_hull_meV_per_atom": 23, "magnetic_order": "none"}, "notes_on_the_results": {"notes": ["Electrons, whose edge lies at Γ: 0.59 mₑ along c, 0.78 along b and 5300 along a, with a harmonic mean of 1.01. Their density-of-states mass, with all bands and valleys, is 2.32 mₑ. At the edge's own wavevector, the next band lies 0.02 eV higher. Among the states within 0.1 eV of the edge, that vertical distance is no smaller.", "Holes, whose edge lies at Γ: 1.22 mₑ along b, 4.08 along c and 370 along a, with a harmonic mean of 2.81. Their density-of-states mass, with all bands and valleys, is 6.45 mₑ. At the edge's own wavevector, the next band lies 0.03 eV lower. Among the states within 0.1 eV of the edge, that vertical distance falls to zero.", "The remaining notes are on the crystal's structure and ground state.", "Another structure of this formula, one from the Materials Project in space group P1, lies 9 meV per atom below the crystal."]}, "run_times": {"this_property": ["r²SCAN single point with band energies, 5 runs (40 atoms, 18 k-points): from 11 s (bands at 39 k-points) to 2.4 min (bands at 320 k-points) on 16 vCPUs, summing to 7.1 min.", "r²SCAN single point with band energies (40 atoms, 18 k-points, bands at 1 k-point): 42 s on 4 vCPUs (Intel Xeon).", "BoltzTraP2, band interpolation and Boltzmann transport (40 atoms, 10 bands, 528 irreducible k-points): 6 s on 4 vCPUs (AMD EPYC).", "Together these used 1.9 vCPU-hours."]}}